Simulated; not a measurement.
{"formula": "Ca2Ni4AlSn3", "space_group": "P-4m2", "property": "electric field gradients and quadrupole couplings", "method": {"name": "r²SCAN", "program": "our DFT code", "known_error": "In our tests on 74 crystals, 83 quadrupole couplings of various elements lay typically 10% from the measured ones, and within 25% four times in five, though small ones can be far off."}, "notes": ["The gradients are for atoms at rest. Vzz is the tensor's principal value of largest size. A coupling is the size of eQVzz/h, for the isotope's tabulated quadrupole moment Q (Stone, IAEA, INDC(NDS)-0833, 2021). A site's number counts its element's sites in the structure's order.", "Spin–orbit coupling is left out, which can move the gradients at and beside Sn. In our tests it moved some heavy elements' by next to nothing, and Bi's in Bi₂Se₃ by over half."], "caution": "Some of these results are doubtful; see the notes after them.", "values": {"sites": {"Ca": {"Vzz_1e21_V_per_m2": 0.72, "asymmetry": 0.56, "isotope": "43Ca", "quadrupole_coupling_size_MHz": 0.709, "highest_NQR_line_MHz": 0.147}, "Ni1": {"Vzz_1e21_V_per_m2": 0.07, "asymmetry": 0.0, "isotope": "61Ni", "quadrupole_coupling_size_MHz": 0.256, "highest_NQR_line_MHz": 0.128}, "Ni2": {"Vzz_1e21_V_per_m2": null}, "Ni3": {"Vzz_1e21_V_per_m2": 1.53, "asymmetry": 0.69, "isotope": "61Ni", "quadrupole_coupling_size_MHz": 6.0, "highest_NQR_line_MHz": 3.23}, "Al": {"Vzz_1e21_V_per_m2": -0.78, "asymmetry": 0.0, "Vzz_axis": "along c", "isotope": "27Al", "quadrupole_coupling_size_MHz": 2.75, "highest_NQR_line_MHz": 0.825}, "Sn1": {"Vzz_1e21_V_per_m2": -5.52, "asymmetry": 0.0}, "Sn2": {"Vzz_1e21_V_per_m2": 0.52, "asymmetry": 0.65}}}, "structure": {"cell": {"a": 4.276, "c": 10.339}, "sites": [["Ca", "2g", 0, 0.5, 0.2481], ["Ni", "1a", 0, 0, 0], ["Ni", "1b", 0.5, 0.5, 0], ["Ni", "2g", 0, 0.5, 0.6272], ["Al", "1c", 0.5, 0.5, 0.5], ["Sn", "1d", 0, 0, 0.5], ["Sn", "2g", 0, 0.5, 0.871]], "relaxed_in": "r²SCAN", "starting_structure": "a guess, made by putting other elements into a known structure and scaling its cell"}, "ground_state": {"method": "r²SCAN", "program": "our DFT code", "energy_above_hull_meV_per_atom": 108, "magnetic_order": "none"}, "notes_on_the_results": {"notes": ["In 10²¹ V/m², Vzz comes out as +0.12 (asymmetry 0.00) at Ni2. That isn't given as a value, since it changes much with the k-points.", "By Löwdin's projections, Al's p orbital along the axis of Vzz holds 0.89 electrons, and the two across it 0.73 each on average. These counts move charge from anions to cations, so they compare only between sites with like neighbours, and to about 0.03 electron. In our tests an imbalance of under 0.2 electron followed the gradient poorly.", "The gradient at Ni1 and Ni3 is less sure than the known error says. In our repeats of gradients over 0.3 × 10²¹ V/m² that passed our other checks, our DFT code's and VASP's sizes differed by over a quarter at 17 of 48 sites of Ni and 12 of 44 of Ir, against 4% of all others.", "At Ca, Ni1, Ni3, Sn1 and Sn2, a coarser mesh of k-points may change the gradient by up to a quarter, or by 0.04 × 10²¹ V/m² where it is small."]}, "run_times": {"this_property": ["Our DFT code, r²SCAN single point with electric field gradients (10 atoms, 2,250 k-points): 34 s on 16 vCPUs (AMD EPYC).", "Our DFT code, r²SCAN single point with electric field gradients (10 atoms, 968 k-points): 57 s on 4 vCPUs (AMD EPYC).", "Our DFT code, r²SCAN single point (10 atoms, 486 k-points): 51 s on 4 vCPUs (AMD EPYC).", "Together these used 16 vCPU-minutes."]}}